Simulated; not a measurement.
{"material": "Al0.75Sc0.25N with Y on 8.33% of the cation sites, as a (0001) film at +1% biaxial strain", "series": ["Wurtzites with 4 Y on cation sites, in a cell of 48 formula units, as a film at +1% strain: the host changes", "Al0.75Sc0.25N with 4 X on cation sites, in a cell of 48 formula units, as a film at +1% strain: the element X changes", "Al0.75Sc0.25N with 4 Y on cation sites, in a cell of 48 formula units, as a film: the strain changes", "Al0.75Sc0.25N with n Y on cation sites, in a cell of 48 formula units, as a film at +1% strain: the number n changes"], "method": "Plane-wave PAW DFT in our DFT code, with static nuclei, in a neutral periodic cell of 48 formula units, Al32Sc12Y4N48. Structures were searched with the learned potential PET-MAD, which also proposed the steps, and relaxed on r²SCAN+rVV10's forces at the k-point (¼, ¼, ¼). Values in r²SCAN, PBEsol and LDA are each relaxed again in that functional, on its own lattice, and HSE06's are single points on the r²SCAN+rVV10 structures. Energies, gaps and charges are taken on four k-points that include Γ, after a search for lower electronic states, which also tries spin in the main method, and in the others if the gap is narrow. A gap is between the last filled and the first empty level there, a defect's included. The smooth cutoff is centred at 570 eV, or 510 eV in HSE06. The film is a bulk cell with no surfaces, whose plane is held at this strain from the same composition's stress-free wurtzite phase (positive is tensile). Its height is free. The cations are in one fixed quasi-random arrangement. Coordinations are Hoppe's effective ones, with their weighted bond lengths. The dopants' and vacancies' sites aren't searched again in the reversed state, so it can differ in energy. Uniform reversal is a climbing elastic band on which the columns of atoms along c are held in step. The atoms are otherwise free. A barrier is its top over the starting state. That top wasn't tested for a second unstable direction, so a lower way may lie beside it. The polarisation is half the charge that a reversal moves along c, by Berry phases. Those phases, and the images' and the reversed state's energies, are at (¼, ¼, ¼). The steepest slope is the field along c at which the band's own path would run downhill throughout. Nothing is relaxed in a field, so it only estimates the intrinsic coercive field. Real films switch by nuclei and moving walls, at lower fields. The free path holds no atoms, and its barrier depends on the cell's size. It was searched with PET-MAD, on which its way between the saddles rests. The other methods have only the saddle that is highest in the main one.", "known_errors": ["The checks against measurements give mean differences, for r²SCAN+rVV10 unless another method is named. Our marks were set beforehand. A value's is in brackets, and changes between compositions or stresses have to be within 50% of their size, with 80% going the right way.", "The polarisation, against the remanent one of AlScN, AlBN, AlYN, AlGdN, GaScN and ZnMgO films: 7% off on 15 values (mark 10%); the changes are 37% off; 6 of 6 go the right way. This met our marks.", "The steepest slope of a uniform reversal's energy against its polarisation, in stress-free cells, against alloy films' coercive fields: 4.0 times as large on 9 values (mark 50%). This missed our marks. In clamped AlScN it's 6 times. Films switch by nuclei and moving walls.", "That slope's relative changes, against those of coercive fields: the changes are 39% off; 12 of 14 go the right way. This met our marks.", "Barriers have no measured values. Other dopants weren't checked, nor the effects of vacancies.", "VASP's r²SCAN+rVV10 differs by 1% on 6 barriers (of 228 meV per formula unit on average).", "In undoped crystals, on 24 barriers (of 409 meV per formula unit on average), the differences from the RPA are 3% for r²SCAN+rVV10, 4% for r²SCAN, 8% for PBEsol, 4% for LDA and 2% for HSE06.", "The free path is searched twice, the second time harder, and the lower sound one is kept. ", "Our DFT code warns that the Berry phases' mesh is coarse, but 2×2×4 k-points changed 7 polarisations by 0.2% at most.", "Another quasi-random arrangement of the dopants changed 12 uniform barriers by 4% on average, and 19 meV per formula unit at most."], "starting_state": {"r²SCAN+rVV10": {"a_A": 3.317, "c_A": 4.973, "c_over_a": 1.499, "mean_u": 0.4008, "least_and_most_buckling_of_a_column_A": [0.24, 0.61], "volume_per_cation_site_A3": 23.69, "by_element": {"Al": {"coordination": 4.0, "bond_A": 1.917, "bader_charge_e": 2.49}, "Y": {"coordination": 4.1, "bond_A": 2.216, "bader_charge_e": 1.97}, "Sc": {"coordination": 4.0, "bond_A": 2.095, "bader_charge_e": 1.89}, "N": {"coordination": 3.7, "bond_A": 1.959, "bader_charge_e": -2.29}}, "mean_stress_in_the_plane_GPa": 2.8}, "gap_eV": {"r²SCAN+rVV10": 3.52, "HSE06": 4.36}}, "uniform_reversal": {"by the layered hexagonal structure": {"motion": "Each buckled layer flattens, and buckles the other way.", "barrier_meV_per_formula_unit": {"r²SCAN+rVV10": 214.0, "r²SCAN": 223.3, "PBEsol": 171.8, "LDA": 168.5, "HSE06": 210.6}, "polarisation_uC_per_cm2": {"r²SCAN+rVV10": 102.3, "r²SCAN": 103.0, "PBEsol": 99.9, "LDA": 100.3}, "steepest_slope_as_a_field_there_and_back_MV_per_cm": {"r²SCAN+rVV10": [21.7, 20.2], "r²SCAN": [22.4, 20.7], "PBEsol": [18.1, 16.9], "LDA": [18.3, 16.9]}, "reversed_state's_energy_meV_per_formula_unit": {"r²SCAN+rVV10": 14.1, "r²SCAN": 13.7, "PBEsol": 12.4, "LDA": 13.4}, "r²SCAN+rVV10": {"anions'_mean_travel_against_the_cations_A": 0.993, "effective_charge_of_an_anion_over_that_travel_e": -3.05, "images": {"charge_switched_uC_per_cm2": [0.0, 6.8, 16.4, 29.6, 48.1, 73.4, 102.7, 129.9, 154.5, 173.4, 187.2, 197.3, 204.6], "energy_meV_per_formula_unit": [0.0, 9.7, 37.9, 80.0, 133.9, 189.2, 213.6, 192.9, 143.3, 92.3, 51.2, 23.6, 14.1], "largest_force_left_eV_per_A": 0.04}}, "top": {"r²SCAN+rVV10": {"a_A": 3.317, "c_A": 4.516, "c_over_a": 1.362, "mean_u": 0.501, "least_and_most_buckling_of_a_column_A": [-0.03, 0.01], "volume_per_cation_site_A3": 21.51, "by_element": {"Al": {"coordination": 3.7, "bond_A": 1.886, "bader_charge_e": 2.51}, "Y": {"coordination": 4.6, "bond_A": 2.175, "bader_charge_e": 1.93}, "Sc": {"coordination": 4.4, "bond_A": 2.062, "bader_charge_e": 1.86}, "N": {"coordination": 3.7, "bond_A": 1.934, "bader_charge_e": -2.3}}, "mean_stress_in_the_plane_GPa": -18.6}, "gap_eV": {"r²SCAN+rVV10": 1.82, "HSE06": 2.56}}}}, "lowest_free_path_found": {"search": "PET-MAD relaxed 10 paths, towards 1 reversed state. The one that was kept, by its r²SCAN+rVV10 top, began as the route by the layered hexagonal structure, taken by single columns. It has 17 high summits in PET-MAD, of which r²SCAN+rVV10 refined 1.", "barrier_meV_per_formula_unit": {"r²SCAN+rVV10": 60.4, "r²SCAN": 58.2, "PBEsol": 56.0, "LDA": 58.3, "HSE06": 56.6}, "r²SCAN+rVV10": {"barrier_eV_per_cell": 2.9, "barrier_over_the_lowest_uniform_one": 0.28, "columns_at_the_top": {"under a fifth of the way": 10, "on their way": 1, "over four fifths of the way": 13}}, "top": {"r²SCAN+rVV10": {"a_A": 3.317, "c_A": 4.993, "c_over_a": 1.506, "mean_u": 0.5175, "least_and_most_buckling_of_a_column_A": [-0.62, 0.61], "volume_per_cation_site_A3": 23.78, "by_element": {"Al": {"coordination": 3.9, "bond_A": 1.908, "bader_charge_e": 2.49}, "Y": {"coordination": 4.3, "bond_A": 2.224, "bader_charge_e": 1.98}, "Sc": {"coordination": 4.0, "bond_A": 2.088, "bader_charge_e": 1.89}, "N": {"coordination": 3.6, "bond_A": 1.949, "bader_charge_e": -2.3}}, "mean_stress_in_the_plane_GPa": 0.6}, "gap_eV": {"r²SCAN+rVV10": 3.04, "HSE06": 3.87}}}, "changes": {"from": "Al0.75Sc0.25N with Y on 8.33% of the cation sites, as a (0001) film at 0% biaxial strain", "the barrier to uniform reversal by the layered hexagonal structure, in meV per formula unit": {"r²SCAN+rVV10": -61.1, "r²SCAN": -60.4, "PBEsol": -58.5, "LDA": -60.3, "HSE06": -60.1, "methods_agree_on_the_sign": "yes"}, "the barrier on the lowest free path found, in meV per formula unit": {"r²SCAN+rVV10": -5.0, "r²SCAN": -4.2, "PBEsol": -6.0, "LDA": -6.5, "HSE06": -5.0, "methods_agree_on_the_sign": "yes"}, "the polarisation that reverses by the layered hexagonal structure, in μC/cm²": {"r²SCAN+rVV10": -6.5, "r²SCAN": -6.3, "PBEsol": -7.1, "LDA": -7.4, "methods_agree_on_the_sign": "yes"}}, "r²SCAN+rVV10_structure_at_the_top_by_the_layered_hexagonal_structure": {"cell_A": [[9.95, 0.0, 0.0], [0.0, 11.489, 0.0], [0.0, 0.0, 9.032]], "fractional_positions": {"Al": "0.9991 0.0026 0.9786; 0.1601 0.2476 0.9885; 0.0040 0.1594 0.2348; 0.1698 0.4069 0.2275; 0.9973 0.9980 0.4713; 0.1630 0.2455 0.4646; 0.9979 0.1500 0.7158; 0.0007 0.4951 0.9848; 0.1644 0.9239 0.2296; 0.9968 0.4977 0.4678; 0.1617 0.7532 0.4797; 0.9898 0.6747 0.7181; 0.1594 0.9179 0.7194; 0.3351 0.1713 0.2270; 0.5001 0.4108 0.2309; 0.5078 0.2475 0.4731; 0.3311 0.4992 0.9798; 0.4990 0.7566 0.9699; 0.4991 0.9265 0.2273; 0.5017 0.7579 0.4798; 0.5024 0.9204 0.7225; 0.8456 0.2373 0.9822; 0.6676 0.1619 0.2325; 0.6684 0.9997 0.4735; 0.8356 0.2368 0.4686; 0.6726 0.1549 0.7188; 0.8332 0.7595 0.9679; 0.8333 0.9291 0.2352; 0.6691 0.5041 0.4695; 0.8310 0.7584 0.4819; 0.6696 0.6817 0.7149; 0.8342 0.9208 0.7143", "Y": "0.1600 0.4114 0.7278; 0.9945 0.6699 0.2294; 0.8310 0.4047 0.7212; 0.6726 0.5124 0.9787", "Sc": "0.1583 0.7506 0.9661; 0.3254 0.0015 0.9775; 0.5068 0.2487 0.9787; 0.3317 0.9994 0.4723; 0.3335 0.1649 0.7231; 0.5066 0.4172 0.7174; 0.3365 0.6697 0.2239; 0.3332 0.4980 0.4677; 0.3361 0.6765 0.7210; 0.6729 0.9941 0.9761; 0.8339 0.4012 0.2307; 0.6615 0.6809 0.2352", "N": "0.0007 0.9994 0.2316; 0.1668 0.2441 0.2279; 0.0040 0.1601 0.4661; 0.1542 0.4075 0.4673; 0.9982 0.9936 0.7188; 0.1505 0.2280 0.7256; 0.0044 0.1613 0.9855; 0.1663 0.4157 0.9882; 0.0105 0.4841 0.2320; 0.1738 0.7673 0.2246; 0.9964 0.6672 0.4816; 0.1534 0.9129 0.4739; 0.9932 0.5199 0.7212; 0.1503 0.7576 0.7237; 0.9779 0.6573 0.9675; 0.1520 0.9214 0.9752; 0.3312 0.0071 0.2281; 0.5044 0.2466 0.2299; 0.3357 0.1804 0.4724; 0.5142 0.4099 0.4720; 0.3304 0.9866 0.7223; 0.5198 0.2408 0.7232; 0.3233 0.1766 0.9796; 0.4873 0.4200 0.9783; 0.3338 0.4859 0.2294; 0.4948 0.7704 0.2323; 0.3321 0.6807 0.4764; 0.5109 0.9181 0.4745; 0.3395 0.5057 0.7208; 0.5123 0.7628 0.7173; 0.3440 0.6627 0.9749; 0.4946 0.9127 0.9757; 0.6651 0.0015 0.2287; 0.8361 0.2272 0.2393; 0.6668 0.1614 0.4701; 0.8319 0.4102 0.4691; 0.6671 0.9955 0.7219; 0.8371 0.2179 0.7125; 0.6849 0.1675 0.9813; 0.8538 0.3971 0.9828; 0.6578 0.4991 0.2351; 0.8238 0.7748 0.2368; 0.6662 0.6717 0.4771; 0.8322 0.9231 0.4774; 0.6644 0.5235 0.7155; 0.8320 0.7602 0.7120; 0.6670 0.6978 0.9713; 0.8501 0.9150 0.9732"}}, "run_times": ["one route's r²SCAN+rVV10 relaxations and elastic bands in our DFT code, with starts and steps from PET-MAD (96 atoms): 923 s on 8 vCPUs (Intel Xeon).", "a search for paths with PET-MAD, and its r²SCAN+rVV10 saddles in our DFT code, 2 runs (96 atoms): 1,810 to 4,758 s each on 16 vCPUs (AMD EPYC).", "r²SCAN+rVV10 single points in our DFT code, with a search for lower electronic states and Bader charges (96 atoms): 928 s on 8 vCPUs (Intel Xeon).", "the phases, bands and saddle relaxed again in r²SCAN, in our DFT code, with steps from PET-MAD (96 atoms): 652 s on 8 vCPUs (Intel Xeon).", "r²SCAN single points in our DFT code, with a search for lower electronic states (96 atoms): 436 s on 8 vCPUs (Intel Xeon).", "the phases, bands and saddle relaxed again in PBEsol, in our DFT code, with steps from PET-MAD (96 atoms): 581 s on 8 vCPUs (AMD EPYC).", "PBEsol single points in our DFT code, with a search for lower electronic states (96 atoms): 70 s on 8 vCPUs (Intel Xeon).", "the phases, bands and saddle relaxed again in LDA, in our DFT code, with steps from PET-MAD (96 atoms): 396 s on 8 vCPUs (Intel Xeon).", "LDA single points in our DFT code, with a search for lower electronic states (96 atoms): 71 s on 8 vCPUs (Intel Xeon).", "HSE06 single points in our DFT code, with a search for lower electronic states (96 atoms): 26 s on one H100.", "r²SCAN+rVV10 single points in our DFT code, with a search for lower electronic states and Berry phases (96 atoms): 377 s on 8 vCPUs (AMD EPYC).", "r²SCAN single points in our DFT code, with a search for lower electronic states and Berry phases (96 atoms): 488 s on 8 vCPUs (Intel Xeon).", "PBEsol single points in our DFT code, with a search for lower electronic states and Berry phases (96 atoms): 271 s on 8 vCPUs (Intel Xeon).", "LDA single points in our DFT code, with a search for lower electronic states and Berry phases (96 atoms): 93 s on 8 vCPUs (Intel Xeon)."]}